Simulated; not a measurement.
{"formula": "C6H8Cl8N4Pt", "space_group": "Pnnm", "property": "relaxed structure and formation energy", "method": {"name": "r²SCAN+rVV10", "program": "dft", "known_error": "On molecular and organic crystals with hydrogen in our tests, none with a Hubbard U, it put 14 formation energies 0.1 eV per atom below their measured enthalpies, and made volumes 5% too small, on average. Its competing phases and elements may have used any of our builds. Put on one zero, their energies agreed within 0.13 meV per atom in nine of ten, but about one magnetic run in fifty ended in another state."}, "notes": ["The values with spin–orbit coupling rest on a further run, with no atom moved. All the others leave it out.", "The hull is built from a list of measured and predicted phases of these elements, in the same method. Most of those were relaxed by a learned potential and then loosely by DFT, which in a few left the potential's cell as it was.", "In our tests the cohesive energies of 22 transition metals missed by 0.4 eV per atom on average, and a compound carries its elements' errors in proportion.", "The formation energy leaves out zero-point energy, which matters with so much hydrogen, and in our tests those of compounds rich in N–H bonds lay 0.06 to 0.19 eV per atom below their measured enthalpies.", "The cohesive energy is relative to free atoms, and not to free molecules.", "An organic compound can lie far above the hull and still keep, since its bonds change only over high barriers.", "The groups are judged by their atoms' distances, and leave out bonds to metals.", "A label such as C1 counts that element's sites, in the structure's order.", "The formation energy is relative to fcc Pt, graphite, N₂ molecules, H₂ molecules and Cl₂ molecules.", "In a crystal of molecules, the gap in r²SCAN+rVV10 was typically 35 to 45% narrower than by G₀W₀ in our tests.", "With spin–orbit coupling a gap in r²SCAN+rVV10 is usually too narrow, so it needn't be nearer the real one than the gap without."], "structure": {"cell": {"a": 7.508, "b": 15.422, "c": 6.804}, "sites": [["Pt", "2a", 0, 0, 0], ["C", "4g", 0.2441, 0.3167, 0], ["C", "4g", 0.4419, 0.2107, 0], ["C", "4g", 0.4688, 0.7126, 0], ["N", "4g", 0.2633, 0.2308, 0], ["N", "4g", 0.4053, 0.3522, 0], ["H", "4g", 0.1581, 0.1884, 0], ["H", "4g", 0.3289, 0.6981, 0], ["H", "4g", 0.4296, 0.417, 0], ["H", "4g", 0.4878, 0.1446, 0], ["Cl", "4g", 0.0499, 0.3697, 0], ["Cl", "4g", 0.115, 0.8592, 0], ["Cl", "8h", 0.2064, 0.0371, 0.2414]], "relaxed_in": "r²SCAN+rVV10", "before_relaxation": {"source": "a measured one from the Crystallography Open Database", "space_group": "Pnnm", "cell": {"a": 7.596, "b": 15.53, "c": 6.966}, "sites": [["Pt", "2a", 0, 0, 0], ["C", "4g", 0.2438, 0.3162, 0], ["C", "4g", 0.4368, 0.2125, 0], ["C", "4g", 0.4755, 0.7128, 0], ["N", "4g", 0.2619, 0.2335, 0], ["N", "4g", 0.3991, 0.352, 0], ["H", "4g", 0.1776, 0.1969, 0], ["H", "4g", 0.3546, 0.7057, 0], ["H", "4g", 0.4215, 0.4056, 0], ["H", "4g", 0.4826, 0.1575, 0], ["Cl", "4g", 0.0512, 0.3695, 0], ["Cl", "4g", 0.1139, 0.8608, 0], ["Cl", "8h", 0.2011, 0.0378, 0.2358]]}}, "values": {"formation_energy_eV_per_atom": -0.372, "energy_above_hull_meV_per_atom": 136, "cohesive_energy_eV_per_atom": 4.1, "band_gap_eV": 2.37, "gap_is_direct": true, "least_direct_gap_eV": 2.37, "density_g_per_cm3": 2.59, "volume_Å3_per_atom": 14.59, "magnetic_order": "none", "formation_energy_with_spin_orbit_eV_per_atom": -0.374, "band_gap_with_spin_orbit_eV": 2.26, "least_direct_gap_with_spin_orbit_eV": 2.26, "covalent_groups_of_non_metals_per_formula_unit": {"C3H4ClN2": 2}, "dimensions_of_bonding": 0, "is_polar": false, "nearest_neighbours_Å": {"N–H": 1.02, "C–H": 1.07, "C–N": 1.33, "C–Cl": 1.67, "H–Cl": 2.18, "Pt–Cl": 2.33}, "neighbours": {"Pt": "6 Cl (4 at 2.33 and 2 at 2.34 Å) [PtCl₆ octahedron]", "C1": "2 N at 1.33 Å (108° apart) and 1 Cl at 1.67 Å", "C2 and C3": "1 H at 1.07 to 1.08 Å, 1 C at 1.36 Å and 1 N at 1.37 to 1.38 Å (C–C–N 107°)", "N1 and N2": "1 H at 1.02 to 1.03 Å and 2 C at 1.33 to 1.38 Å (C–N–C 109°)", "H1": "1 N at 1.03 Å, facing 1 Cl at 2.18 Å (N–H···Cl 160°)", "H2 and H4": "1 C at 1.07 to 1.08 Å", "H3": "1 N at 1.02 Å, facing 2 Cl at 2.75 Å (N–H···Cl 127°)", "Cl1": "1 C at 1.67 Å", "Cl2": "1 H at 2.18 Å (bonded to another atom) and 1 Pt at 2.34 Å", "Cl3": "1 Pt at 2.33 Å"}, "lowest_mixture_of_other_formulas": [{"formula": "(NH4)2PtCl6", "space_group": "P2_1/c", "share_of_atoms": 0.63, "formation_energy_eV_per_atom": -0.754, "structure_is_by_analogy": true}, {"formula": "C", "share_of_atoms": 0.198}, {"formula": "C2Cl6", "space_group": "Pnma", "share_of_atoms": 0.099, "formation_energy_eV_per_atom": -0.301, "structure_is_from": "the Materials Project"}, {"formula": "N2", "space_group": "P4_2/mnm", "share_of_atoms": 0.074, "formation_energy_eV_per_atom": -0.047, "structure_is_from": "the Materials Project"}], "energy_above_that_mixture_meV_per_atom": 136}, "measured": ["Measured at an unlisted temperature: a = 7.596 Å, b = 15.530 Å and c = 6.966 Å (Acta Crystallographica C, 1998; COD 2007184). The relaxed volume is 4.1% smaller. In the measured cell, the relaxed fractional coordinates put every atom but H within 0.06 Å of its measured place, and every H within 0.23 Å. A measured place of H is often rough, above all where it was found with X-rays, which hardly see H and put it too near the atom that it is bonded to. One C atom's 2 nearest N in the measured crystal lie at a mean of 1.30 Å, and in the relaxed one the same atoms lie at a mean of 1.33 Å. Either the calculation or the measurement may be at fault, since published coordinates are often much less sure than the cell."], "notes_on_the_results": {"notes": ["DFT reaches this structure both by itself and after a learned potential has taken the relaxation's first steps. No distortion of lower symmetry was looked for, except any that an order of spins or orbitals brings, so the crystal may be unstable against one.", "The strongest bonds, judged by their lengths, form separate C₃H₄N₂Cl and PtCl₆ groups, and the shortest contact between those is H–Cl at 2.18 Å. Between atoms other than H it is N–Cl at 3.16 Å.", "No other structure of this formula was found to lie lower.", "No moments survive from a start with parallel spins.", "The band gap is direct, at the zone-boundary point k = (0.5, 0, 0.5). Here k is in the reciprocal axes of the conventional cell."]}, "run_times": {"relaxation_and_ground_state": ["The learned potential PET-MAD, first guess at the structure, which DFT may not use (54 atoms): 19 s on 4 vCPUs (Intel Xeon).", "r²SCAN+rVV10 single point, 2 runs (54 atoms, 18 k-points, spin-polarised): 16 to 66 s each on 16 vCPUs.", "r²SCAN+rVV10 single point (54 atoms, 8 k-points): 52 s on 4 vCPUs (Intel Xeon).", "r²SCAN+rVV10 relaxation, 4 runs (54 atoms): from 9 s (8 k-points, 4 steps) to 37 s (18 k-points, 9 steps) on 16 vCPUs, summing to 87 s.", "r²SCAN+rVV10 single point with band energies, 2 runs (54 atoms, 18 k-points): 7 s (bands at 11 k-points) and 11 s (bands at 23 k-points) on 16 vCPUs (AMD EPYC).", "r²SCAN+rVV10+SOC single point with band energies, 2 runs (54 atoms, 8 k-points): 16 s (bands at 10 k-points) and 60 s (with a search for the band edges over many further k-points) on 16 vCPUs.", "Together these used 75 vCPU-minutes."]}}